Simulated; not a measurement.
{"formula": "VCrIrAl", "space_group": "F-43m", "property": "relaxed structure and formation energy", "method": {"name": "r²SCAN", "program": "dft", "known_error": "On magnetic metals in our tests, it missed measured formation enthalpies by 0.08 eV per atom and volumes by 2% on average. Its competing phases and elements may have used any of our builds. Put on one zero, their energies agreed within 0.13 meV per atom in nine of ten, but about one magnetic run in fifty ended in another state."}, "notes": ["A learned potential took the relaxation's first steps, and DFT finished it. No distortion of lower symmetry was looked for, except any that an order of spins or orbitals brings, so the crystal may be unstable against one.", "The values with spin–orbit coupling rest on a further run, with no atom moved and the spins started along c. All the others leave it out.", "The hull is built from a list of measured and predicted phases of these elements, in the same method. Most of those were relaxed by a learned potential and then loosely by DFT, which in a few left the potential's cell as it was.", "In our tests the cohesive energies of 22 transition metals missed by 0.4 eV per atom on average, and a compound carries its elements' errors in proportion.", "The states at the Fermi level are averaged over about 0.1 eV.", "Our list of phases has no other structure of this formula, so none was compared.", "r²SCAN puts the magnetic metals Cr, Fe and Co too low in energy beside many of their compounds, so one that has been made can seem unstable, most of all where that element is among its competing phases. In our tests, the formation energies of CoSb, Co₂P, Zr₂Co, HfCo₂, FeGe, FeSi and Cr₃Si lay about 0.1 to 0.2 eV per atom above measured ones, but those of Pt's alloys with Cr or Fe (CrPt₃, FePt, FePt₃ and Fe₃Pt) lay about as far below.", "r²SCAN can give a metal moments that are too large, or that the real one lacks, and can choose the wrong order."], "structure": {"cell": {"a": 5.981}, "sites": [["V", "4a", 0, 0, 0], ["Cr", "4c", 0.25, 0.25, 0.25], ["Ir", "4d", 0.75, 0.75, 0.75], ["Al", "4b", 0.5, 0.5, 0.5]], "relaxed_in": "r²SCAN", "before_relaxation": {"source": "a calculated one from the Open Quantum Materials Database", "space_group": "F-43m", "cell": {"a": 5.976}, "sites": [["V", "4a", 0, 0, 0], ["Cr", "4c", 0.25, 0.25, 0.25], ["Ir", "4d", 0.75, 0.75, 0.75], ["Al", "4b", 0.5, 0.5, 0.5]]}}, "values": {"formation_energy_eV_per_atom": -0.543, "energy_above_hull_meV_per_atom": 48, "cohesive_energy_eV_per_atom": 5.26, "band_gap_eV": 0.0, "states_at_fermi_level_per_eV_per_atom": 0.51, "unenhanced_sommerfeld_coefficient_mJ_per_K2_per_mol_of_atoms": 1.21, "density_g_per_cm3": 10.0, "volume_Å3_per_atom": 13.38, "magnetic_order": "ferrimagnetic", "kind_of_order_is_decided_in_this_method": true, "net_moment_μB_per_formula_unit": 1.0, "formation_energy_with_spin_orbit_eV_per_atom": -0.542, "band_gap_with_spin_orbit_eV": 0.0, "states_at_fermi_level_with_spin_orbit_per_eV_per_atom": 0.51, "dimensions_of_bonding": 3, "is_polar": false, "nearest_neighbours_Å": {"Cr–Al": 2.59, "V–Cr": 2.59, "V–Ir": 2.59}, "neighbours": {"V": "4 Cr at 2.59 Å, 4 Ir at 2.59 Å and 6 Al at 2.99 Å", "Cr": "4 V at 2.59 Å, 4 Al at 2.59 Å and 6 Ir at 2.99 Å", "Ir": "4 V at 2.59 Å, 4 Al at 2.59 Å and 6 Cr at 2.99 Å", "Al": "4 Cr at 2.59 Å, 4 Ir at 2.59 Å and 6 V at 2.99 Å"}, "lowest_mixture_of_other_formulas": [{"formula": "V3Ir", "space_group": "Pm-3n", "share_of_atoms": 0.267, "formation_energy_eV_per_atom": -0.563, "structure_is_from": "the Materials Project"}, {"formula": "V3Ir4Al8", "space_group": "Pm-3m", "share_of_atoms": 0.25, "formation_energy_eV_per_atom": -0.795, "structure_is_by_analogy": true}, {"formula": "Cr", "share_of_atoms": 0.25}, {"formula": "IrAl", "space_group": "Pm-3m", "share_of_atoms": 0.233, "formation_energy_eV_per_atom": -1.037, "structure_is_from": "the Materials Project"}], "energy_above_that_mixture_meV_per_atom": 48}, "notes_on_the_results": {"notes": ["The formation energy is relative to bcc V, antiferromagnetic bcc Cr, fcc Ir and fcc Al."]}, "run_times": {"relaxation_and_ground_state": ["The learned potential PET-OMat, first guess at the structure, which DFT may not use (4 atoms): 7 s on 4 vCPUs (Intel Xeon).", "r²SCAN single point (4 atoms, 6×6×6 k-mesh, spin-polarised): 7 s on 4 vCPUs (AMD EPYC).", "r²SCAN relaxation (4 atoms, 9×9×9 k-mesh, spin-polarised, 5 steps): 10 s on 4 vCPUs (AMD EPYC).", "r²SCAN relaxation, 2 runs (spin-polarised): 10 s (4 atoms, 16×16×16 k-mesh, 4 steps) and 12 s (8 atoms, 392 k-points, 7 steps) on 16 vCPUs (AMD EPYC).", "r²SCAN single point, 15 runs: from 5 s (4 atoms, 9×9×9 k-mesh, light settings) to 36 s (16 atoms, 6×6×6 k-mesh, spin-polarised, light settings) on 4 vCPUs (AMD EPYC), summing to 4.0 min.", "r²SCAN single point with band energies, 2 runs (4 atoms, 16×16×16 k-mesh, spin-polarised): 17 s (bands at 5 k-points) and 19 s (bands at 145 k-points) on 4 vCPUs (AMD EPYC).", "r²SCAN single point with density of states (4 atoms, 14×14×14 k-mesh, spin-polarised): 17 s on 4 vCPUs (AMD EPYC).", "r²SCAN+SOC single point with density of states (4 atoms, 14×14×14 k-mesh): 26 s on 16 vCPUs (AMD EPYC).", "Together these used 34 vCPU-minutes."]}}